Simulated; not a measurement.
{"formula": "Yb7Ni4InGe12", "space_group": "P4/m", "property": "Bader charges", "method": {"name": "r²SCAN, with Bader's analysis of the density", "program": "our DFT code", "known_error": "In our tests on over 100 crystals, our DFT code's and VASP's mean charges of an element differed by 0.01 e in the median, and by about 0.3 e at most, in perchlorates, where our DFT code's match a calculation with all the electrons."}, "notes": ["Sites are numbered by element in the order of the structure's list, and are given only where an element's atoms differ by 0.05 e or more.", "A Bader charge is not an oxidation state: in a salt it's usually smaller, and in an alloy it also counts how the atoms share the space.", "Our own script averages the atoms' charges, and gives any maximum of the density on a bond between two like atoms of a non-metal or metalloid to those atoms.", "Electrons between the atoms, as in an electride, count as an atom's unless the density has a maximum there.", "The values leave out spin–orbit coupling.", "The remaining notes are on the crystal's structure and ground state.", "r²SCAN binds trivalent Yb too weakly, by about 0.6 eV for each Yb atom beyond its usual error, and divalent YbCl₂ by 0.4, in our tests against measurement. It also puts Yb's filled 4f levels too high, which narrows the gap of a compound of divalent Yb or closes it."], "caution": "The crystal's structure or ground state is in some doubt; see the notes after the results.", "structure": {"cell": {"a": 10.333, "c": 4.189}, "sites": [["Yb", "1a", 0, 0, 0], ["Yb", "2f", 0, 0.5, 0.5], ["Yb", "4k", 0.3234, 0.3269, 0.5], ["Ni", "4j", 0.1152, 0.723, 0], ["In", "1c", 0.5, 0.5, 0], ["Ge", "4j", 0.1151, 0.288, 0], ["Ge", "4j", 0.2123, 0.5127, 0], ["Ge", "4k", 0.0596, 0.8052, 0.5]], "relaxed_in": "r²SCAN", "starting_structure": "a measured one from the Crystallography Open Database"}, "values": {"mean_charges_e": {"Yb": 1.39, "Ni": -0.46, "In": -0.46, "Ge": -0.62}, "charges_of_unlike_sites_e": {"Yb1": 1.41, "Yb2": 1.44, "Yb3": 1.36, "Ge1": -0.45, "Ge2": -1.08, "Ge3": -0.32}, "mean_basin_volumes_Å3": {"Yb": 15.8, "Ni": 14.2, "In": 26.9, "Ge": 21.1}}, "ground_state": {"method": "r²SCAN", "program": "our DFT code", "energy_above_hull_meV_per_atom": 13, "magnetic_order": "ferromagnetic", "kind_of_order_is_decided_in_this_method": false}, "notes_on_the_results": {"notes": ["The remaining notes are on the crystal's structure and ground state.", "The magnetic order is undecided, since the lowest states are too close to rank with confidence. DFT often gives a metal weak moments that the real one lacks, so this one's may not be real."]}, "run_times": {"this_property": ["Our DFT code, r²SCAN single point with Bader charges (24 atoms, 192 k-points, spin-polarised): 9.6 min on 16 vCPUs (Intel Xeon)."]}}